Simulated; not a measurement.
{"formula": "CH6CaN2O10Re2", "space_group": "P-1", "property": "relaxed structure and formation energy", "method": {"name": "r²SCAN+rVV10", "program": "dft", "known_error": "On molecular and organic crystals with hydrogen in our tests, none with a Hubbard U, it put 14 formation energies 0.1 eV per atom below their measured enthalpies, and made volumes 5% too small, on average. Its competing phases and elements may have used one too. Put on one zero, their energies agreed within 0.13 meV per atom in nine of ten, but about one magnetic run in fifty ended in another state."}, "notes": ["The values with spin–orbit coupling rest on a further run, with no atom moved. All the others leave it out.", "The hull is built from a list of measured and predicted phases of these elements, in the same method. Most of those were relaxed by a learned potential and then loosely by DFT, which in a few left the potential's cell as it was.", "In our tests the cohesive energies of 22 transition metals missed by 0.4 eV per atom on average, and a compound carries its elements' errors in proportion.", "The formation energy leaves out zero-point energy, which matters with so much hydrogen, and in our tests those of compounds rich in N–H bonds lay 0.06 to 0.19 eV per atom below their measured enthalpies.", "An organic compound can lie far above the hull and still keep, since its bonds change only over high barriers.", "The groups are judged by their atoms' distances, and leave out bonds to metals.", "A label such as Re1 counts that element's sites, in the structure's order.", "Our list of phases has no other structure of this formula, so none was compared.", "The gap in r²SCAN+rVV10 is typically 20 to 30% too narrow, by our tests."], "values": {"formation_energy_eV_per_atom": -1.448, "energy_above_hull_meV_per_atom": 41, "cohesive_energy_eV_per_atom": 4.99, "band_gap_eV": 3.76, "gap_is_direct": false, "least_direct_gap_eV": 3.8, "density_g_per_cm3": 3.98, "volume_Å3_per_atom": 11.74, "magnetic_order": "none", "formation_energy_with_spin_orbit_eV_per_atom": -1.442, "band_gap_with_spin_orbit_eV": 3.74, "least_direct_gap_with_spin_orbit_eV": 3.78, "covalent_groups_of_non_metals_per_formula_unit": {"CH4N2O": 1, "H2O": 1}, "dimensions_of_bonding": 2, "is_polar": false, "nearest_neighbours_Å": {"O–H": 0.97, "N–H": 1.01, "C–O": 1.27, "Re–O": 1.72, "Ca–O": 2.36}, "neighbours": {"Ca": "8 O at 2.36 to 2.55 Å", "Re1 and Re2": "4 O at 1.72 to 1.74 Å [ReO₄ tetrahedron]", "C": "1 O at 1.27 Å and 2 N at 1.33 and 1.34 Å", "O1, O3, O5, O7 and O9": "1 Re at 1.72 to 1.74 Å and 1 Ca at 2.41 to 2.55 Å", "O2": "1 C at 1.27 Å and 2 Ca at 2.38 and 2.41 Å", "O4, O8 and O10": "1 Re at 1.72 to 1.73 Å", "O6": "2 H at 0.97 Å (108° apart) and 1 Ca at 2.36 Å", "N1 and N2": "2 H at 1.01 Å (117 to 119° apart) and 1 C at 1.33 to 1.34 Å", "H1, H3 and H5": "1 N at 1.01 Å, facing 1 O at 2.09 to 2.20 Å (N–H···O 141 to 152°)", "H2 and H4": "1 O at 0.97 Å, facing 1 O at 1.81 to 1.95 Å (O–H···O 161 to 172°)", "H6": "1 N at 1.01 Å, facing 1 O at 2.26 Å (N–H···O 166°)"}, "shortest_distances_of_other_pairs_Å": {"Ca–Re": 3.76, "Ca–Ca": 3.87}, "lowest_mixture_of_other_formulas": [{"formula": "NH4ReO4", "space_group": "I4_1/a", "share_of_atoms": 0.682, "formation_energy_eV_per_atom": -1.185, "structure_is_from": "the Materials Project"}, {"formula": "CaCO3", "space_group": "Pnma", "share_of_atoms": 0.227, "formation_energy_eV_per_atom": -2.484, "structure_is_from": "the Materials Project"}, {"formula": "ReO2", "space_group": "Pbcn", "share_of_atoms": 0.068, "formation_energy_eV_per_atom": -1.69, "structure_is_from": "the Materials Project"}, {"formula": "N2", "space_group": "P4_2/mnm", "share_of_atoms": 0.023, "formation_energy_eV_per_atom": -0.047, "structure_is_from": "the Materials Project"}], "energy_above_that_mixture_meV_per_atom": 41}, "structure": {"cell": {"a": 7.212, "b": 8.977, "c": 8.897, "alpha": 110.88, "beta": 90.24, "gamma": 105.15}, "sites": [["Ca", "2i", 0.075, 0.2169, 0.4851], ["Re", "2i", 0.2141, 0.6677, 0.8328], ["Re", "2i", 0.3418, 0.618, 0.3541], ["C", "2i", 0.2572, 0.1215, 0.7604], ["O", "2i", 0.1272, 0.7619, 0.7215], ["O", "2i", 0.123, 0.0649, 0.6453], ["O", "2i", 0.0995, 0.4563, 0.7543], ["O", "2i", 0.1715, 0.7585, 0.0312], ["O", "2i", 0.2184, 0.4698, 0.4278], ["O", "2i", 0.2312, 0.0933, 0.2607], ["O", "2i", 0.2499, 0.7881, 0.4266], ["O", "2i", 0.3159, 0.5396, 0.1464], ["O", "2i", 0.4163, 0.3211, 0.5759], ["O", "2i", 0.4614, 0.7039, 0.8252], ["N", "2i", 0.24, 0.2306, 0.9034], ["N", "2i", 0.4196, 0.0732, 0.7405], ["H", "2i", 0.1288, 0.2807, 0.9108], ["H", "2i", 0.1835, -0.0169, 0.1783], ["H", "2i", 0.3509, 0.2899, 0.9922], ["H", "2i", 0.3343, 0.1574, 0.2199], ["H", "2i", 0.4256, 0.983, 0.6349], ["H", "2i", 0.4665, 0.8775, 0.1738]], "relaxed_in": "r²SCAN+rVV10", "before_relaxation": {"source": "a calculated one from the Materials Project", "space_group": "P-1", "cell": {"a": 7.444, "b": 9.251, "c": 9.312, "alpha": 111.56, "beta": 91.3, "gamma": 104.93}, "sites": [["Ca", "2i", 0.0811, 0.2161, 0.4838], ["Re", "2i", 0.2169, 0.6733, 0.8289], ["Re", "2i", 0.3373, 0.6155, 0.361], ["C", "2i", 0.2542, 0.1213, 0.7557], ["O", "2i", 0.1208, 0.7618, 0.7213], ["O", "2i", 0.1238, 0.0654, 0.6409], ["O", "2i", 0.1252, 0.4611, 0.7437], ["O", "2i", 0.164, 0.7496, 0.0195], ["O", "2i", 0.2281, 0.468, 0.4318], ["O", "2i", 0.2327, 0.0928, 0.2586], ["O", "2i", 0.2331, 0.7752, 0.4245], ["O", "2i", 0.3125, 0.5304, 0.1577], ["O", "2i", 0.4235, 0.3072, 0.5651], ["O", "2i", 0.4634, 0.7307, 0.8365], ["N", "2i", 0.2382, 0.229, 0.8951], ["N", "2i", 0.4122, 0.0744, 0.7414], ["H", "2i", 0.126, 0.274, 0.9071], ["H", "2i", 0.1565, 0.0156, 0.1604], ["H", "2i", 0.343, 0.2799, 0.9856], ["H", "2i", 0.3507, 0.1473, 0.2304], ["H", "2i", 0.4251, 0.9913, 0.6369], ["H", "2i", 0.4819, 0.8808, 0.1704]]}}, "notes_on_the_results": {"notes": ["DFT reaches this structure both by itself and after a learned potential has taken the relaxation's first steps. No distortion of lower symmetry was looked for, except any that an order of spins or orbitals brings, so the crystal may be unstable against one.", "Through its 8 O, Ca shares an edge with 1 Ca, and corners with 5 Re and 2 C. Through its 4 O, Re1 shares corners with 2 Ca. Through its 4 O, Re2 shares corners with 3 Ca. Through its 1 O and 2 N, C shares corners with 2 Ca.", "The strongest bonds, judged by their lengths, form layers, and the shortest contact between those is O–H at 1.95 Å. Between atoms other than H it is O–N at 2.75 Å.", "The formation energy is relative to fcc Ca, hcp Re, graphite, O₂ molecules, N₂ molecules and H₂ molecules.", "The relaxed crystal is itself among the listed phases, one from the Materials Project, and the Materials Project or the COD lists a sample in its space group.", "No moments survive from a start with parallel spins.", "The band gap is indirect, from a point near k = (0, 0.33, −0.25) to the zone-boundary point k = (0.5, 0, −0.5). The least direct gap lies at a point near k = (0.17, 0.33, −0.37). Here k is in the reciprocal axes of the conventional cell."]}, "run_times": {"relaxation_and_ground_state": ["The learned potential PET-MAD, first guess at the structure, which DFT may not use (44 atoms): 26 s on 4 vCPUs (AMD EPYC).", "r²SCAN+rVV10 single point, 3 runs (44 atoms): from 9 s (12 k-points) to 20 s (24 k-points, spin-polarised) on 16 vCPUs (AMD EPYC), summing to 43 s.", "r²SCAN+rVV10 relaxation, 3 runs (44 atoms): from 23 s (12 k-points, 10 steps) to 60 s (24 k-points, 13 steps) on 16 vCPUs (AMD EPYC), summing to 1.8 min.", "r²SCAN+rVV10 single point with band energies, 2 runs (44 atoms, 24 k-points): 26 s (bands at 60 k-points) and 46 s (bands at 108 k-points) on 16 vCPUs (AMD EPYC).", "r²SCAN+rVV10+SOC single point with band energies (44 atoms, 12 k-points, bands at 15 k-points): 30 s on 16 vCPUs (AMD EPYC).", "Together these used 70 vCPU-minutes."]}}